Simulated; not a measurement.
{"formula": "Y2MgAu3Ga4", "space_group": "P-4m2", "property": "electric field gradients and quadrupole couplings", "method": {"name": "r²SCAN", "program": "dft", "known_error": "These runs use's own PAW data, which differ from the ground state's."}, "notes": ["The gradients are for atoms at rest. Vzz is the tensor's principal value of largest size. A coupling is the size of eQVzz/h, for the isotope's tabulated quadrupole moment Q (Stone, IAEA, INDC(NDS)-0833, 2021). A site's number counts its element's sites in the structure's order.", "Spin–orbit coupling is left out, which can move the gradients at and beside Au. In our tests it moved some heavy elements' by next to nothing, and Bi's in Bi₂Se₃ by over half."], "caution": "Some of these results are doubtful; see the notes after them.", "structure": {"cell": {"a": 4.146, "c": 11.427}, "sites": [["Y", "2g", 0, 0.5, 0.2525], ["Mg", "1a", 0, 0, 0], ["Au", "1b", 0.5, 0.5, 0], ["Au", "2g", 0, 0.5, 0.6375], ["Ga", "1c", 0.5, 0.5, 0.5], ["Ga", "1d", 0, 0, 0.5], ["Ga", "2g", 0, 0.5, 0.8542]], "relaxed_in": "r²SCAN", "starting_structure": "a calculated one from the Alexandria database"}, "values": {"sites": {"Y": {"Vzz_1e21_V_per_m2": 5.47, "asymmetry": 0.38}, "Mg": {"Vzz_1e21_V_per_m2": -0.54, "asymmetry": 0.0, "isotope": "25Mg", "quadrupole_coupling_size_MHz": 2.58, "highest_NQR_line_MHz": 0.775}, "Au1": {"Vzz_1e21_V_per_m2": -8.1, "asymmetry": 0.0, "Vzz_axis": "along c", "isotope": "197Au", "quadrupole_coupling_size_MHz": 107, "highest_NQR_line_MHz": 53.6}, "Au2": {"Vzz_1e21_V_per_m2": -4.7, "asymmetry": 0.22, "Vzz_axis": "along c (towards a neighbouring Ga)", "isotope": "197Au", "quadrupole_coupling_size_MHz": 62.2, "highest_NQR_line_MHz": 31.3}, "Ga1": {"Vzz_1e21_V_per_m2": -2.7, "asymmetry": 0.0, "isotope": "69Ga", "quadrupole_coupling_size_MHz": 11.2, "highest_NQR_line_MHz": 5.58}, "Ga2": {"Vzz_1e21_V_per_m2": -2.81, "asymmetry": 0.0, "isotope": "69Ga", "quadrupole_coupling_size_MHz": 11.6, "highest_NQR_line_MHz": 5.8}, "Ga3": {"Vzz_1e21_V_per_m2": 1.92, "asymmetry": 0.46, "isotope": "69Ga", "quadrupole_coupling_size_MHz": 7.94, "highest_NQR_line_MHz": 4.11}}}, "ground_state": {"method": "r²SCAN", "program": "dft", "energy_above_hull_meV_per_atom": 50, "magnetic_order": "none"}, "notes_on_the_results": {"notes": ["By Löwdin's projections in the DFT code, Au1's d orbitals hold 9.62 electrons, and dxy + dx²−y² − (dxz + dyz)/2 − dz² is +0.04, with z along the axis of Vzz; Au2's d orbitals hold 9.52 electrons, and dxy + dx²−y² − (dxz + dyz)/2 − dz² is +0.02, with z along the axis of Vzz. These counts move charge from anions to cations, so they compare only between sites with like neighbours, and to about 0.03 electron. A positive imbalance makes Vzz more positive, but uneven p orbitals, which aren't counted, often outweigh it.", "The gradient at Au1 and Au2 is less sure than the known error says. Those of linear gold(I) were 11 to 38% too small, and those of square-planar gold(III) up to 1.9 mm/s off, most of all where the measured one is near zero.", "At Y, Mg, Ga1, Ga2 and Ga3, a coarser mesh of k-points may change the gradient by up to a quarter, or by 0.04 × 10²¹ V/m² where it is small."]}, "run_times": {"this_property": ["r²SCAN single point with electric field gradients (10 atoms, 1,960 k-points): 86 s on 4 vCPUs (Intel Xeon).", "r²SCAN single point with electric field gradients on a coarser k-mesh as a check (10 atoms, 968 k-points): 89 s on 4 vCPUs (Intel Xeon).", "r²SCAN single point (10 atoms, 432 k-points): 72 s on 4 vCPUs (Intel Xeon).", "Together these used 16 vCPU-minutes."]}}